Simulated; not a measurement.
{"formula": "Ag4SiSe4", "space_group": "Cm", "property": "effective masses", "method": {"name": "r²SCAN without spin–orbit coupling or phonons, as the bare bands' conductivity masses, averaged over each edge's carriers at 300 K", "program": "The DFT code and BoltzTraP2 26.3.1"}, "notes": ["A carrier's mass is the harmonic mean over directions.", "The distance to the next band is the least at one k-point, among the states within 0.1 eV of the edge.", "Coordinates of k are in the reciprocal axes of the conventional cell.", "The remaining notes are on the crystal's structure and ground state.", "r²SCAN puts Cu's and Ag's filled d levels too high, so such a compound's gap is typically 0.6 to 1.1 eV too narrow, and can close."], "caution": "Some of these results are doubtful; see the notes after them.", "structure": {"cell": {"a": 9.113, "b": 9.029, "c": 6.656, "beta": 131.39}, "sites": [["Ag", "2a", 0, 0, 0], ["Ag", "2a", 0.2468, 0, 0.5721], ["Ag", "4b", 0.3015, 0.2133, 0.3019], ["Si", "2a", 0.5915, 0, 0.2852], ["Se", "2a", 0.5701, 0, 0.6115], ["Se", "2a", 0.9228, 0, 0.5276], ["Se", "4b", 0.4251, 0.2002, 0.0069]], "relaxed_in": "r²SCAN", "starting_structure": "a calculated one from the Alexandria database"}, "values": {"electron_mass_mₑ": 0.26, "electron_masses_by_direction_mₑ": {"along b": 0.19, "at 12° from the normal to the bc plane": 0.23, "at 12° from c": 0.52}, "electron_density_of_states_mass_mₑ": 0.27, "effective_density_of_conduction_states_at_300_K_per_cm3": 3.6e+18, "conduction_bottom_at": "Γ", "distance_to_the_next_conduction_band_eV": 1.82, "hole_mass_mₑ": 1.6, "hole_masses_by_direction_mₑ": {"at 14° from c": 0.94, "along b": 1.6, "at 14° from the normal to the bc plane": 3.9}, "hole_density_of_states_mass_mₑ": 3.5, "effective_density_of_valence_states_at_300_K_per_cm3": 1.6e+20, "valence_top_at": "near k = (0.78, 0, −0.62)", "distance_to_the_next_valence_band_eV": 0.26}, "ground_state": {"method": "r²SCAN", "program": "dft", "energy_above_hull_meV_per_atom": 76, "magnetic_order": "none"}, "notes_on_the_results": {"notes": ["The gap of these bands, 0.51 eV, is well under HSE06's with spin–orbit coupling, 0.95, so a light band's mass is probably too light."], "on_the_method": {"known_error": "These bands' gap is far from HSE06's, which our tests don't cover, and a light band's mass can then be off by a factor of two or more."}}, "run_times": {"this_property": ["r²SCAN single point with band energies, 2 runs (9 atoms, 5×5×5 k-mesh): 16 s (bands at 1 k-point) and 30 s (bands at 76 k-points) on 4 vCPUs (AMD EPYC).", "r²SCAN single point with band energies, 4 runs (9 atoms, 5×5×5 k-mesh): from 17 s (bands at 266 k-points) to 29 s (bands at 320 k-points) on 16 vCPUs (AMD EPYC), summing to 91 s.", "BoltzTraP2, band interpolation and Boltzmann transport (9 atoms, 3 bands, 593 irreducible k-points): 8 s on 4 vCPUs (AMD EPYC).", "Together these used 28 vCPU-minutes."]}}